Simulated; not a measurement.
{"formula": "LuPd2In", "space_group": "Fm-3m", "property": "surface energy and work function", "of": {"face": "(1 1 1)", "termination": "half a plane of In, with Pd at 0.96 Å beneath it as cut"}, "method": {"name": "r²SCAN on a slab", "program": "dft", "known_error": "In our r²SCAN tests, work functions were 0.2 eV too low on average and up to 0.7 (37 faces of 16 crystals), and five elements' mean surface energies within 21% of measurement; compounds' are untested."}, "notes": ["The surface stress is rough: in our test on one face of a metal, it went from 0.8 to 1.9 N/m with the mesh and the thickness.", "The cut leaves half of one plane on each side, and a face that ends in a whole plane can have very different values.", "The cut breaks 20.8 Pd–In (2.89 Å), 15.6 Lu–In (3.33 Å), 15.6 Pd–Pd (3.33 Å) and 10.4 Lu–Pd (2.89 Å) bonds per nm², for the two new faces together.", "The slab is bare and stoichiometric. A learned potential (PET-OMat) chose its cut and starting positions, from which r²SCAN relaxed it. A reconstruction may have been missed, and no other thickness was tried."], "caution": "The crystal's structure or ground state is in some doubt; see the notes after the results.", "values": {"surface_energy_J_per_m2": 1.46, "work_function_eV": 4.38, "tensile_surface_stress_averaged_over_directions_N_per_m": 0.7, "outer_atoms_move_out_from_slab_middle_A": {"In": -0.14}}, "structure": {"cell": {"a": 6.663}, "sites": [["Lu", "4a", 0, 0, 0], ["Pd", "8c", 0.25, 0.25, 0.25], ["In", "4b", 0.5, 0.5, 0.5]], "relaxed_in": "r²SCAN", "starting_structure": "a calculated one from the Materials Project", "slab": {"atoms": 32, "thickness_A": 15.4, "surface_cell": {"a": 4.71, "b": 8.16, "gamma": 90.0}}}, "ground_state": {"method": "r²SCAN", "program": "dft", "energy_above_hull_meV_per_atom": 0, "magnetic_order": "none"}, "notes_on_the_results": {"notes": ["Another cut of this face gives 1.46 J/m², as the mean of its two sides.", "The remaining notes are on the crystal's structure and ground state.", "Learned potentials relaxed some other structures of this formula and put them higher, and DFT didn't calculate them, so one may still be lower."]}, "run_times": {"this_property": ["The learned potential PET-OMat, first guess at the structure, which DFT may not use (4 atoms): 8 s on 4 vCPUs (AMD EPYC).", "The learned potential PET-OMat, screening and relaxations of candidate slabs, 3 runs (at most 112 atoms): from 20 s (1 face) to 1.8 min (8 faces) on 16 vCPUs (AMD EPYC), summing to 2.5 min.", "r²SCAN relaxation in a fixed cell (28 atoms, 48 k-points, cell with vacuum, 4 steps): 63 s on 4 vCPUs (AMD EPYC 9R45).", "r²SCAN relaxation in a fixed cell, 4 runs (cell with vacuum): from 26 s (16 atoms, 64 k-points, 4 steps) to 79 s (32 atoms, 40 k-points, 5 steps) on 16 vCPUs (Intel Xeon), summing to 3.5 min.", "r²SCAN single point, 7 runs: from 47 s (4 atoms, 2,448 k-points) to 7.2 min (32 atoms, 84 k-points, cell with vacuum) on 4 vCPUs, summing to 18 min.", "r²SCAN single point, 3 runs (cell with vacuum): from 27 s (16 atoms, 144 k-points) to 58 s (40 atoms, 81 k-points) on 16 vCPUs (Intel Xeon), summing to 2.4 min.", "Together these used 3.5 vCPU-hours.", "These runs were for 5 cuts of its faces together."]}}